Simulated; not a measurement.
{"title": "First ligand exchange, on hydroxylated bixbyite In₂O₃(111), with 3.4 bridging OH per nm²: AlMe₂(OiPr) monomer binds at O–H and loses Me as CH₄", "sort": "first ligand exchange", "process": "Steps of this sort occur in a precursor's half-cycle of atomic layer deposition. These molecules and this surface are one of many combinations that were calculated for comparison, and need not be a working process.", "equation": "O–H* + AlMe₂(OiPr) → O–AlMe(OiPr)* + CH₄", "notation": "A star marks what is bound to the surface. Me is methyl and OiPr is isopropoxo. AlMe₂(OiPr) arrives as a monomer. Such compounds can form dimers or chains, and the energies leave out what it takes to part those.", "surface": "hydroxylated bixbyite In₂O₃(111), with 3.4 bridging OH per nm²", "molecules": ["AlMe₂(OiPr), isopropoxodimethylaluminium (DMAI)", "CH₄, methane"], "series": [{"series": "on several surfaces: AlMe₂(OiPr) monomer binds at X–H and loses Me as CH₄", "what_changes": "the surface", "here": "hydroxylated bixbyite In₂O₃(111), with 3.4 bridging OH per nm²"}, {"series": "on hydroxylated bixbyite In₂O₃(111), with 3.4 bridging OH per nm²: MMe₂(OiPr) binds at O–H and loses Me as CH₄", "what_changes": "the central atom M", "here": "Al (monomer)"}, {"series": "on hydroxylated bixbyite In₂O₃(111), with 3.4 bridging OH per nm²: a precursor of Al binds at O–H and loses Me as CH₄", "what_changes": "the rest of the precursor", "here": "AlMe₂(OiPr) monomer"}], "method": {"slab": "The slab was cut from the bulk crystal, with 3 trilayers, of which the lowest is held. Water was split on it, at places that were sought with the learned potential PET-MAD and ranked in r²SCAN+rVV10. Its back has the same ending, which is held too. The cell has r²SCAN+rVV10's own lattice constants. For this record DFT relaxed all but the 49 held atoms of the slab's 138 (In₄₈H₁₂O₇₈), in a periodic cell of 14.32 by 14.32 Å at 120° (1.78 nm²) that is 27.5 Å high. Any DFT that went into making the slab beforehand, as for its lattice constants, was done in our DFT code, another plane-wave PAW code.", "dft": "Plane-wave PAW DFT in VASP 6.6.1, with a cutoff of 500 eV, the Γ point alone, Gaussian smearing of 0.01 eV and a dipole correction. Each gas is one molecule in a box, at the same cutoff. The PAW datasets are VASP's Al, C_GW_new, H_GW, In_d and O_GW_new, whose projectors are applied in real space on slabs. Structures were converged on r²SCAN+rVV10's own forces, to 0.03 eV/Å unless a doubt says otherwise, by our optimiser, in which a learned potential only chooses the next point. Each energy is then a single point from a fresh start, with its total moment held at a whole number. Where a closed shell on a slab had orbitals that polarise easily, or a narrow gap, a start with opposed moments was tried too, and a triplet if that won, if the gap was narrow or, in r²SCAN+rVV10, if one atom had filled and empty levels close together. A molecule with a small gap was tried at other total moments. Other methods began from r²SCAN+rVV10's moments, and on a slab kept an open shell's total. The lowest state is given, and that search can miss a lower one. The values in HSE06-D3(BJ), rev-vdW-DF2 and RPBE are such single points on r²SCAN+rVV10's structures, and not those methods' own minima or saddles. RPBE has no dispersion term, so can put a state that dispersion binds, as it does a large adsorbed molecule, far too high. Short launches in RPBE start each run, seed its spins, and print the charges of r²SCAN+rVV10's orbitals, which they then hold still. Their energies and forces, of which VASP can warn, aren't used.", "search": "Paths were searched with the potential PET-MAD (PET-MAD-S 1.6, learned from r²SCAN without spin), with D3(BJ) added. From 28 choices of reacting atoms it relaxed 223 poses with the bonds half made, tried to climb from 32 of them to saddles, and drove the bonds from 20 other starts, and found 30 paths, repeats included. The choices were of these sorts: at an OH bonded to two In, with that group's own hydrogen; at an OH bonded to three In, with that group's own hydrogen; at an OH bonded to three In, with the proton of a neighbour, an OH bonded to three In; at an OH bonded to three In, with the proton of a neighbour, an OH bonded to two In; at an OH bonded to two In, with the proton of a neighbour, an OH bonded to three In; at an O atom bonded to three In, with the proton of a neighbour, an OH bonded to two In; at an OH bonded to two In, with that group's own hydrogen, from a start that also touches an O atom bonded to four In; at an OH bonded to three In, with that group's own hydrogen, from a start that also touches an OH bonded to three In; and 2 more. A second learned potential made 192 further searches for saddles and relaxed 200 poses of the adsorbed gas. The path that is given began as the second potential's proposal. 8 of the lowest paths were then tried in DFT. Each saddle has a negative curvature in DFT, and was followed down on both sides. A lower path, or another reaction altogether, may exist. Any barrier between the gas and the path's start wasn't searched for in DFT.", "zero_point_terms": "They are harmonic, from the vibrations of 18 atoms at and around the reacting bonds, with all the others held. Each is for r²SCAN+rVV10's own states, and needn't suit a method whose value is between others. None is given for a value whose free molecule isn't wholly among those atoms. DFT's are from central differences of 0.03 Å, which soften the turning of an X–H, so that a free H₂'s or HF's reads up to about 200i cm⁻¹. "}, "known_errors": ["This sort of step missed our check against measurements. Against 4 measured apparent activation energies, of silanes with silica's OH and of water with Al–CH₃, with zero-point terms added, r²SCAN+rVV10 was off by 0.27 eV on average (31% of their mean size), and too low in 2. On the same structures the error was 0.26 eV (30%) in HSE06-D3(BJ), 0.28 eV (33%) in rev-vdW-DF2, 0.48 eV (56%) in RPBE. Of 5 differences over 0.3 eV between those cases, r²SCAN+rVV10 had the right sign in 3, and was off by 0.45 eV (55%) on average. One reference was measured in supercritical CO₂, and one is our slope through two measured rates. No barrier of a metal precursor, or on a nitride, was checked. As a rough test of energies, one molecule's ligand exchanges in r²SCAN+rVV10 released this share of a whole cycle's measured heat, which includes the film's condensation: 72% for Al₂O₃. These checks, and any counts of repeated searches, are from calculations in our DFT code, another code. On our DFT code's structures for 81 cases, VASP's barriers and energies differed from that code's by a mean 0.016 eV in r²SCAN+rVV10 (1.4% of their mean size), by 0.009 eV or less in HSE06-D3(BJ) and RPBE (under 1%), and by 0.031 eV in rev-vdW-DF2 (3%). In the 38 quickest of 64 cases that were repeated whole, r²SCAN+rVV10's values differed by a median 0.013 eV (1%). But three of those searches ended with another path or site, and had values up to fourfold, or 1.5 eV, apart.", "In 97 random steps of this kind, searched with one potential, a second search with twice the tries found a path more than 0.1 eV lower, or one with no barrier, in 16, where barriers averaged 0.9 eV. Three slower ones hadn't ended, and neither search can find a mechanism that wasn't among its routes.", "In our DFT code, a finer k-mesh moved barriers and reaction energies by under 0.01 eV on average (under 1%), and by 0.17 eV at most.", "Energies are electronic ones, extrapolated to no smearing, with no zero-point, thermal or entropy terms and no spin–orbit coupling. They hold for this slab and coverage, and the slab's size wasn't varied for this case."], "doubts": ["Some of these results are doubtful; see the notes after them."], "reacting_bonds": {"site_and_mechanism": "at an OH bonded to three In, with the proton of a neighbour, an OH bonded to two In", "bonds_to_form": ["H138–C140", "Al139–O128"], "bonds_to_break": ["O130–H138", "Al139–C140"], "pairs_that_the_search_drew_together": ["H134–O130"], "bonds_free_to_break_or_stay": ["O128–H134"]}, "outcome": "Two saddles were found on the path.", "values": [{"quantity": "barrier", "definition": "The energy of saddle 1 less that of the adsorbed complex. It's the path's largest rise from a minimum to a later saddle. The path itself starts 1.37 eV above the latter, and no barrier between those two was calculated.", "eV": {"r²SCAN+rVV10": 1.41, "HSE06-D3(BJ)": 1.34, "rev-vdW-DF2": 1.16, "RPBE": 0.84}, "agreement": "The slab's 3 methods with dispersion span 0.25 eV, or 18% of r²SCAN+rVV10's value.", "zero_point_term_to_add_eV": {"r²SCAN+rVV10": -0.11}}, {"quantity": "saddle's energy from the gas", "definition": "The energy of saddle 1 less that of the reactants apart. It's negative where the saddle lies below the gas's level.", "eV": {"r²SCAN+rVV10": -1.69, "HSE06-D3(BJ)": -1.77, "rev-vdW-DF2": -1.43, "RPBE": -0.01}, "agreement": "The slab's 3 methods with dispersion agree on the sign, and span 0.34 eV, or 20% of r²SCAN+rVV10's value."}, {"quantity": "reverse barrier", "definition": "The energy of saddle 1 less that of the path's end. It's the largest such rise on the way back from the path's end.", "eV": {"r²SCAN+rVV10": 1.46, "HSE06-D3(BJ)": 1.35, "rev-vdW-DF2": 1.51, "RPBE": 1.8}, "agreement": "The slab's 3 methods with dispersion span 0.16 eV, or 11% of r²SCAN+rVV10's value.", "zero_point_term_to_add_eV": {"r²SCAN+rVV10": -0.07}}, {"quantity": "adsorption energy", "definition": "The energy of the adsorbed complex less that of the reactants apart. It's negative where the gas binds, before it reacts. Only places near the reacting sites were searched.", "eV": {"r²SCAN+rVV10": -3.09, "HSE06-D3(BJ)": -3.11, "rev-vdW-DF2": -2.6, "RPBE": -0.85}, "agreement": "The slab's 3 methods with dispersion agree on the sign, and span 0.51 eV, or 17% of r²SCAN+rVV10's value. RPBE, without dispersion, has the same sign as r²SCAN+rVV10."}, {"quantity": "reaction energy", "definition": "The energy of the products apart less that of the reactants apart. It's negative where the step releases energy. The surface after was relaxed from this path's end, and may not be in its lowest form.", "eV": {"r²SCAN+rVV10": -2.92, "HSE06-D3(BJ)": -2.87, "rev-vdW-DF2": -2.74, "RPBE": -1.96}, "agreement": "The slab's 3 methods with dispersion agree on the sign, and span 0.18 eV, or 6% of r²SCAN+rVV10's value. RPBE, without dispersion, has the same sign as r²SCAN+rVV10."}, {"quantity": "reaction energy to the lowest product found", "definition": "The same equation's energy, to the lowest product of a separate search over sites and conformers, which a learned potential proposed and DFT relaxed. No path to that product was calculated. This case's series take this value. Its route or site, before it relaxed: at an OH bonded to two In, with the proton of a neighbour, an OH bonded to three In. In it O128 is bonded to In115, In108 and In105; O130 is bonded to H138, Al139 and In109; Al139 is bonded to O151, O118, O130 and C144.", "eV": {"r²SCAN+rVV10": -3.63, "HSE06-D3(BJ)": -3.65, "rev-vdW-DF2": -3.23, "RPBE": -2.05}, "agreement": "The slab's 3 methods with dispersion agree on the sign, and span 0.42 eV, or 12% of r²SCAN+rVV10's value. RPBE, without dispersion, has the same sign as r²SCAN+rVV10."}, {"quantity": "reaction energy before anything leaves", "definition": "The energy of the path's end less that of the reactants apart.", "eV": {"r²SCAN+rVV10": -3.15, "HSE06-D3(BJ)": -3.11, "rev-vdW-DF2": -2.94, "RPBE": -1.81}, "agreement": "The slab's 3 methods with dispersion agree on the sign, and span 0.21 eV, or 7% of r²SCAN+rVV10's value. RPBE, without dispersion, has the same sign as r²SCAN+rVV10."}, {"quantity": "desorption energy of what leaves", "definition": "The energy of the products apart less that of the path's end. It includes the surface's relaxation afterwards, and no barrier to it was searched for.", "eV": {"r²SCAN+rVV10": 0.23, "HSE06-D3(BJ)": 0.25, "rev-vdW-DF2": 0.19, "RPBE": -0.15}, "agreement": "The slab's 3 methods with dispersion agree on the sign, and span 0.06 eV, or 26% of r²SCAN+rVV10's value. RPBE, without dispersion, has the opposite sign to r²SCAN+rVV10.", "zero_point_term_to_add_eV": {"r²SCAN+rVV10": -0.03}}], "rate_constants": {"about": "log₁₀ of rates in s⁻¹ over one saddle at one site, by harmonic transition-state theory. Each takes its method's energies, and r²SCAN+rVV10's quantum vibrations of the atoms that the zero-point terms cover, with those under 50 cm⁻¹ raised to that. The spread is that of the methods with dispersion. It isn't the whole error, since tunnelling, other paths, anharmonic motion and the other atoms' entropy are left out. None is given where a barrier is too low for the theory, or from a molecule that the method binds by under 3kT. They haven't been checked against measurements, and aren't rates of growth or etching.", "tables": [{"of": "From the adsorbed complex over saddle 1. The molecule can desorb instead, so this doesn't rank gases by how readily they react.", "rates": [{"celsius": 100, "log10_per_second": {"r²SCAN+rVV10": -4.4, "HSE06-D3(BJ)": -3.4, "rev-vdW-DF2": -1.1, "RPBE": 3.3}, "spread_in_decades": 3.3}, {"celsius": 200, "log10_per_second": {"r²SCAN+rVV10": -0.6, "HSE06-D3(BJ)": 0.1, "rev-vdW-DF2": 2.0, "RPBE": 5.4}, "spread_in_decades": 2.6}, {"celsius": 300, "log10_per_second": {"r²SCAN+rVV10": 1.8, "HSE06-D3(BJ)": 2.4, "rev-vdW-DF2": 4.0, "RPBE": 6.8}, "spread_in_decades": 2.2}, {"celsius": 400, "log10_per_second": {"r²SCAN+rVV10": 3.5, "HSE06-D3(BJ)": 4.0, "rev-vdW-DF2": 5.3, "RPBE": 7.8}, "spread_in_decades": 1.8}]}, {"of": "Backwards from the path's end over saddle 1. The molecule can desorb instead, so this doesn't rank gases by how readily they react.", "rates": [{"celsius": 100, "log10_per_second": {"r²SCAN+rVV10": -7.9, "HSE06-D3(BJ)": -6.2, "rev-vdW-DF2": -8.4, "RPBE": null}, "spread_in_decades": 2.2}, {"celsius": 200, "log10_per_second": {"r²SCAN+rVV10": -4.0, "HSE06-D3(BJ)": -2.7, "rev-vdW-DF2": -4.4, "RPBE": null}, "spread_in_decades": 1.7}, {"celsius": 300, "log10_per_second": {"r²SCAN+rVV10": -1.5, "HSE06-D3(BJ)": -0.4, "rev-vdW-DF2": -1.9, "RPBE": null}, "spread_in_decades": 1.5}, {"celsius": 400, "log10_per_second": {"r²SCAN+rVV10": 0.3, "HSE06-D3(BJ)": 1.2, "rev-vdW-DF2": null, "RPBE": null}}]}]}, "notes": ["Where two minima follow each other on the path, the saddle between them wasn't located. They can differ in conformation or in bonding.", "DFT's first path began with a bond already parted or formed, and the way there raised its top to -1.69 eV from the reactants apart in r²SCAN+rVV10. It then tried the proposed paths that start whole and whose saddles lay below that. That gave a path whose saddles and end reach -1.79 eV, and whose last energy, with any further reactions, is -2.59 eV. It was less sound or not clearly better, so this record gives the first. The first's last energy is -2.92 eV.", "HSE06-D3(BJ)'s exact exchange is on VASP's coarser grid (PRECFOCK = Fast). "], "states": {"about": "All of these are r²SCAN+rVV10's, unless a key names another method. An atom's number is its place in the cell, and a bonded neighbour is any atom within about 1.3 times the sum of the covalent radii, which at a saddle can be a mere contact. Energies count from the surface before the step, with any arriving gas far away. An imaginary wavenumber is from DFT's curvature along a direction that the optimiser's model gave, so its size is roughly a lower limit. Stiff vibrations are the harmonic ones above 1300 cm⁻¹, of the atoms around the reacting bonds alone. A slab's gap and edges are those of the whole thin slab at its k-points, surface states and underside included, so they aren't the material's own. Where a molecule has no bound empty level, its LUMO is a state of its box. The dipole is the whole cell's, and is positive where its positive end is on top. Bader's charges are from VASP's smooth valence density, in basins that critic2 found, and in tests lay up to 0.23 e from those of our DFT code (about 6% of Si's, and 10% of H's). ", "in_order": [{"state": "the surface before the step", "is": "a minimum", "lengths_Å": {"O130–H138": 0.96, "H134–O130": 3.7, "O128–H134": 0.96}, "stiff_vibrations_per_cm": [3790, 3809], "bonded_neighbours_Å": {"O128": "H134 0.96, In108 2.28, In115 2.31, In105 2.43", "O130": "H138 0.96, In115 2.25, In109 2.29", "H134": "O128 0.96", "H138": "O130 0.96"}, "bader_charges_e": {"O128": -1.32, "O130": -1.32, "H134": 0.64, "H138": 0.62}, "gap_eV": {"r²SCAN+rVV10": 1.73, "HSE06-D3(BJ)": 2.7}, "band_edges_from_the_vacuum_eV": {"r²SCAN+rVV10": {"highest_filled": -5.77, "lowest_empty": -4.03}, "HSE06-D3(BJ)": {"highest_filled": -6.47, "lowest_empty": -3.77}}, "dipole_e_Å": -0.02}, {"state": "the arriving gas", "is": "a molecule of AlC₅H₁₃O", "lengths_Å": {"Al139–C140": 1.94}, "bonded_neighbours_Å": {"Al139": "O151 1.70, C140 1.94, C144 1.95", "C140": "H142 1.09, H143 1.10, H141 1.10, Al139 1.94"}, "bader_charges_e": {"Al139": 2.29, "C140": -0.65}, "homo_lumo_gap_eV": {"r²SCAN+rVV10": 5.95, "HSE06-D3(BJ)": 6.39}}, {"state": "the adsorbed complex", "is": "a minimum off the path, the lowest that was found with the gas whole, which may lie at another site", "energy_eV": -3.09, "lengths_Å": {"Al139–C140": 1.98, "Al139–O119": 1.82, "O151–In104": 2.24}, "bonded_neighbours_Å": {"In104": "O99 2.08, O101 2.18, O96 2.21, O151 2.24, O80 2.24, O119 2.29", "O119": "Al139 1.82, In105 2.23, In110 2.24, In104 2.29", "Al139": "O119 1.82, O151 1.83, C144 1.98, C140 1.98", "C140": "H141 1.10, H142 1.10, H143 1.10, Al139 1.98", "O151": "C149 1.44, Al139 1.83, In104 2.24"}, "bader_charges_e": {"In104": 1.93, "O119": -1.42, "Al139": 2.36, "C140": -0.67, "O151": -1.35, "sum over the atoms from the gas": 0.07}, "gap_eV": {"r²SCAN+rVV10": 1.75, "HSE06-D3(BJ)": 2.6}, "dipole_e_Å": -0.27, "other_bonds_since_the_reactants": "In104–O151 and O119–Al139 formed"}, {"state": "the path's start", "is": "a minimum", "energy_eV": -1.73, "lengths_Å": {"H138–C140": 2.66, "Al139–O128": 1.88, "O130–H138": 0.96, "Al139–C140": 1.97, "H134–O130": 1.48, "O128–H134": 1.05}, "other_bonds_since_the_reactants": "In109–O130 and In115–O128 parted"}, {"state": "saddle 1", "is": "a saddle", "energy_eV": -1.69, "lengths_Å": {"H138–C140": 2.49, "Al139–O128": 1.86, "O130–H138": 0.97, "Al139–C140": 1.98, "H134–O130": 1.19, "O128–H134": 1.24}, "angles_deg": {"O130–H138–C140": 115, "Al139–C140–H138": 94, "C140–Al139–O128": 109, "H134–O128–Al139": 97}, "imaginary_wavenumber_per_cm": 391, "bonded_neighbours_Å": {"O128": "H134 1.24, Al139 1.86, In108 2.28, In105 2.39", "O130": "H138 0.97, H134 1.19, In115 2.12", "H134": "O130 1.19, O128 1.24", "H138": "O130 0.97", "Al139": "O151 1.82, O128 1.86, C144 1.97, C140 1.98", "C140": "H143 1.10, H142 1.10, H141 1.10, Al139 1.98"}, "bader_charges_e": {"O128": -1.44, "O130": -1.29, "H134": 0.64, "H138": 0.64, "Al139": 2.36, "C140": -0.63}, "gap_eV": {"r²SCAN+rVV10": 1.09, "HSE06-D3(BJ)": 1.92}, "dipole_e_Å": -0.72, "other_bonds_since_the_reactants": "In109–O130 and In115–O128 parted"}, {"state": "intermediate 1", "is": "a minimum", "energy_eV": -2.13, "lengths_Å": {"H138–C140": 2.13, "Al139–O128": 1.82, "O130–H138": 0.98, "Al139–C140": 2.0, "H134–O130": 0.97, "O128–H134": 2.86}, "other_bonds_since_the_reactants": "In109–O130 parted"}, {"state": "intermediate 2", "is": "a minimum", "energy_eV": -2.14, "lengths_Å": {"H138–C140": 2.37, "Al139–O128": 1.81, "O130–H138": 0.97, "Al139–C140": 2.0, "H134–O130": 0.98, "O128–H134": 2.84}, "other_bonds_since_the_reactants": "In109–O130 parted"}, {"state": "saddle 2", "is": "a saddle", "energy_eV": -1.79, "lengths_Å": {"H138–C140": 1.36, "Al139–O128": 1.77, "O130–H138": 1.29, "Al139–C140": 2.14, "H134–O130": 0.97, "O128–H134": 2.96}, "angles_deg": {"O130–H138–C140": 165, "Al139–C140–H138": 71, "C140–Al139–O128": 111, "H134–O128–Al139": 74}, "imaginary_wavenumber_per_cm": 986, "bonded_neighbours_Å": {"O128": "Al139 1.77, In108 2.21, In115 2.31, In105 2.36", "O130": "H134 0.97, In115 2.19", "H134": "O130 0.97", "H138": "C140 1.36", "Al139": "O128 1.77, O151 1.77, C144 1.95, C140 2.14", "C140": "H141 1.09, H143 1.09, H142 1.10, H138 1.36, Al139 2.14"}, "bader_charges_e": {"O128": -1.45, "O130": -1.27, "H134": 0.62, "H138": 0.42, "Al139": 2.38, "C140": -0.56}, "gap_eV": {"r²SCAN+rVV10": 1.72, "HSE06-D3(BJ)": 2.68}, "dipole_e_Å": -0.26, "other_bonds_since_the_reactants": "In109–O130 parted"}, {"state": "the path's end", "is": "a minimum", "energy_eV": -3.15, "lengths_Å": {"H138–C140": 1.09, "Al139–O128": 1.83, "O130–H138": 3.39, "Al139–C140": 3.9, "H134–O130": 0.96, "O128–H134": 4.08}, "bonded_neighbours_Å": {"O128": "Al139 1.83, In105 2.21, In108 2.23", "O130": "H134 0.96, In115 2.21, In109 2.33", "H134": "O130 0.96", "H138": "C140 1.09", "Al139": "O151 1.77, O128 1.83, O125 1.87, C144 1.95", "C140": "H143 1.09, H138 1.09, H142 1.09, H141 1.09"}, "bader_charges_e": {"O128": -1.43, "O130": -1.31, "H134": 0.63, "H138": 0.01, "Al139": 2.4, "C140": 0.03}, "gap_eV": {"r²SCAN+rVV10": 1.74, "HSE06-D3(BJ)": 2.7}, "dipole_e_Å": -0.32, "other_bonds_since_the_reactants": "O125–Al139 formed"}, {"state": "the surface after the step", "is": "a minimum", "lengths_Å": {"Al139–O128": 1.83, "H134–O130": 0.96, "O128–H134": 4.09}, "stiff_vibrations_per_cm": [1432, 1445, 2996, 3071, 3083, 3811], "bonded_neighbours_Å": {"O128": "Al139 1.83, In105 2.22, In108 2.23", "O130": "H134 0.96, In115 2.21, In109 2.32", "H134": "O130 0.96", "Al139": "O151 1.77, O128 1.83, O125 1.87, C144 1.95"}, "bader_charges_e": {"O128": -1.43, "O130": -1.31, "H134": 0.63, "Al139": 2.4}, "gap_eV": {"r²SCAN+rVV10": 1.73, "HSE06-D3(BJ)": 2.68}, "band_edges_from_the_vacuum_eV": {"r²SCAN+rVV10": {"highest_filled": -6.08, "lowest_empty": -4.34}, "HSE06-D3(BJ)": {"highest_filled": -6.77, "lowest_empty": -4.09}}, "dipole_e_Å": -0.33, "other_bonds_since_the_reactants": "O125–Al139 formed, and In115–O128 parted"}, {"state": "the leaving gas", "is": "a molecule of CH₄", "lengths_Å": {"H138–C140": 1.09}, "bonded_neighbours_Å": {"H138": "C140 1.09", "C140": "H142 1.09, H138 1.09, H141 1.09, H143 1.09"}, "bader_charges_e": {"H138": -0.01, "C140": 0.06}, "homo_lumo_gap_eV": {"r²SCAN+rVV10": 9.67, "HSE06-D3(BJ)": 10.15}}]}, "structures": {"about": "Positions in Å of the reacting groups and the atoms that hold them, with the vacuum along +z. The slab is periodic in its plane, so two bonded atoms may be printed a cell apart. The minima and saddles are r²SCAN+rVV10's.", "the path's start": "In105 5.41 9.41 14.17; In108 7.20 12.38 14.26; In109 -0.10 12.50 14.22; In115 3.69 12.70 14.33; O125 6.94 8.27 15.06; O128 5.96 11.18 15.81; O130 3.53 11.75 16.17; H134 4.96 11.42 16.04; H138 3.47 12.34 16.93; Al139 6.66 11.17 17.55; C140 5.22 11.66 18.81; H141 4.84 12.68 18.66; H142 5.60 11.63 19.84; H143 4.36 10.98 18.78; C144 7.70 9.54 17.96; H145 7.14 8.62 17.77; H146 7.99 9.54 19.01; H147 8.63 9.47 17.39; C148 8.51 14.52 18.58; C149 8.59 13.01 18.50; C150 10.03 12.54 18.36; O151 7.81 12.56 17.39; H152 9.04 14.90 19.46; H153 7.47 14.85 18.64; H154 8.97 14.96 17.69; H155 8.16 12.58 19.42; H156 10.08 11.45 18.28; H157 10.48 12.97 17.46; H158 10.63 12.84 19.22", "saddle 1": "In105 5.42 9.44 14.21; In108 7.19 12.36 14.28; In109 -0.11 12.50 14.21; In115 3.71 12.70 14.28; O125 6.94 8.26 15.06; O128 5.90 11.19 15.75; O130 3.58 11.75 16.17; H134 4.72 11.45 16.06; H138 3.54 12.31 16.96; Al139 6.58 11.18 17.47; C140 5.17 11.73 18.75; H141 4.79 12.75 18.58; H142 5.58 11.73 19.76; H143 4.30 11.06 18.77; C144 7.57 9.55 17.95; H145 6.97 8.64 17.83; H146 7.88 9.60 19.00; H147 8.49 9.39 17.37; C148 8.47 14.47 18.62; C149 8.54 12.96 18.49; C150 9.97 12.48 18.35; O151 7.77 12.55 17.35; H152 9.01 14.81 19.51; H153 7.43 14.81 18.69; H154 8.94 14.94 17.74; H155 8.10 12.51 19.39; H156 10.01 11.39 18.24; H157 10.44 12.94 17.47; H158 10.56 12.75 19.23", "saddle 2": "In105 5.38 9.46 14.17; In108 7.17 12.39 14.19; In109 -0.02 12.48 14.25; In115 3.79 12.59 14.45; O125 6.91 8.30 15.08; O128 5.57 11.47 15.40; O130 2.84 11.95 16.32; H134 2.84 10.99 16.41; H138 3.75 12.36 17.15; Al139 5.70 11.51 17.16; C140 4.53 13.11 17.97; H141 4.87 14.01 17.46; H142 5.19 12.90 18.83; H143 3.58 13.37 18.46; C144 5.28 9.83 18.07; H145 4.23 9.53 17.97; H146 5.49 9.87 19.14; H147 5.87 9.01 17.64; C148 8.85 13.64 18.57; C149 8.01 12.37 18.65; C150 8.86 11.14 18.92; O151 7.30 12.22 17.42; H152 9.43 13.78 19.49; H153 8.21 14.52 18.43; H154 9.55 13.57 17.73; H155 7.28 12.48 19.48; H156 8.24 10.24 18.91; H157 9.63 11.04 18.14; H158 9.36 11.21 19.88", "the path's end": "In105 5.34 9.48 13.98; In108 7.16 12.29 14.31; In109 0.17 12.41 14.36; In115 3.68 12.56 14.51; O125 6.90 8.49 15.33; O128 5.76 11.04 15.50; O130 1.97 11.86 15.72; H134 1.96 11.97 16.68; H138 4.34 12.29 18.11; Al139 6.35 9.72 16.63; C140 5.04 13.12 18.04; H141 4.70 13.82 17.27; H142 6.02 12.70 17.77; H143 5.11 13.64 19.00; C144 5.04 9.02 17.89; H145 4.12 8.74 17.37; H146 4.77 9.75 18.67; H147 5.40 8.12 18.40; C148 8.82 11.50 19.22; C149 8.20 10.20 18.76; C150 9.16 9.03 18.94; O151 7.84 10.32 17.39; H152 9.11 11.45 20.27; H153 8.11 12.33 19.10; H154 9.71 11.73 18.63; H155 7.30 10.00 19.35; H156 8.71 8.10 18.56; H157 10.09 9.23 18.41; H158 9.40 8.87 20.00"}, "notes_on_the_results": {"doubts": ["The path's start lies 1.37 eV above the adsorbed complex. No path up to it was converged, so a higher saddle may lie there. Or a much easier way may start from that complex."]}, "run_times": ["search for the step's paths with the learned potential PET-MAD and D3(BJ) (158 atoms): 9,044 s on 16 vCPUs (AMD EPYC).", "first guesses at the step's saddles with the learned potential PET-MAD and D3(BJ) (158 atoms): 606 s on 16 vCPUs (AMD EPYC).", "searches for saddles and their ends with a learned potential, and not DFT, 3 runs (158 atoms): 35 to 303 s each on one shared H100.", "turning groups about their bonds, with no energies: 3 s on 4 vCPUs (AMD EPYC).", "relaxations with a learned potential, and not DFT, 2 runs (153 to 158 atoms): 45 to 51 s each on one shared H100.", "checks of the proposed structures with the learned potential PET-MAD and D3(BJ), 2 runs (158 atoms): 54 to 688 s each on 8 vCPUs (AMD EPYC).", "r²SCAN+rVV10 relaxation in VASP, with the learned potential PET-MAD choosing the steps, 12 runs (138 to 158 atoms): 683 to 2,752 s each on 32 vCPUs (AMD EPYC, Intel Xeon).", "r²SCAN+rVV10 single point in VASP, after a rough start in RPBE, 24 runs (138 to 158 atoms): 506 to 1,101 s each on 32 vCPUs (AMD EPYC, Intel Xeon).", "r²SCAN+rVV10 relaxation of a molecule in VASP, with the learned potential PET-MAD choosing the steps, 5 runs (5 to 20 atoms): 62 to 2,907 s each on 8 vCPUs (AMD EPYC, Intel Xeon).", "r²SCAN+rVV10 single point of a molecule in VASP, after a rough start in RPBE, 5 runs (5 to 20 atoms): 77 to 180 s each on 8 vCPUs (AMD EPYC, Intel Xeon).", "r²SCAN+rVV10 search for saddles and their ends in VASP, with the learned potential PET-MAD choosing the steps, 4 runs (158 atoms): 12,145 to 75,270 s each on 32 vCPUs (AMD EPYC, Intel Xeon).", "search for the lowest product with the learned potential PET-MAD and D3(BJ) (158 atoms): 789 s on 16 vCPUs (AMD EPYC).", "relaxations with the learned potential PET-MAD and D3(BJ) (153 atoms): 188 s on 16 vCPUs (Intel Xeon).", "rev-vdW-DF2 single point in VASP, after a rough start in RPBE, 12 runs (138 to 158 atoms): 512 to 1,041 s each on 16 vCPUs (AMD EPYC, Intel Xeon).", "RPBE single point in VASP, after a rough start in RPBE, 12 runs (138 to 158 atoms): 345 to 801 s each on 16 vCPUs (AMD EPYC, Intel Xeon).", "HSE06-D3(BJ) single point in VASP, after a rough start in RPBE, 12 runs (138 to 158 atoms): 1,528 to 3,251 s each on 32 vCPUs (AMD EPYC, Intel Xeon).", "rev-vdW-DF2 single point of a molecule in VASP, after a rough start in RPBE, 3 runs (5 to 20 atoms): 28 to 233 s each on 8 vCPUs (AMD EPYC, Intel Xeon).", "RPBE single point of a molecule in VASP, after a rough start in RPBE, 3 runs (5 to 20 atoms): 16 to 55 s each on 8 vCPUs (AMD EPYC, Intel Xeon).", "HSE06-D3(BJ) single point of a molecule in VASP, after a rough start in RPBE, 3 runs (5 to 20 atoms): 25 to 199 s each on 8 vCPUs (AMD EPYC, Intel Xeon).", "r²SCAN+rVV10 force constants by finite differences in VASP, 13 runs (138 to 158 atoms): 9,539 to 35,440 s each on 32 vCPUs (AMD EPYC, Intel Xeon).", "r²SCAN+rVV10 force constants by finite differences in VASP, 3 runs (5 to 20 atoms): 495 to 3,927 s each on 8 vCPUs (AMD EPYC)."]}